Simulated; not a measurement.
{"formula": "AgGa6Al3", "space_group": "Cmc2_1", "property": "relaxed structure and formation energy", "method": {"name": "r²SCAN", "program": "dft", "known_error": "On alloys and other crystals with few anions or none in our tests, it missed measured formation enthalpies by 0.05 eV per atom and volumes by 1.5% on average. Its competing phases and elements may have used any of our builds. Put on one zero, their energies agreed within 0.13 meV per atom in nine of ten, but about one magnetic run in fifty ended in another state."}, "notes": ["The hull is built from a list of measured and predicted phases of these elements, in the same method. Most of those were relaxed by a learned potential and then loosely by DFT, which in a few left the potential's cell as it was.", "In our tests the cohesive energies of 22 transition metals missed by 0.4 eV per atom on average, and a compound carries its elements' errors in proportion.", "The states at the Fermi level are averaged over about 0.1 eV.", "A label such as Ga1 counts that element's sites, in the structure's order.", "The formation energy is relative to fcc Ag, α-Ga and fcc Al.", "Our list of phases has no other structure of this formula, so none was compared."], "structure": {"cell": {"a": 8.355, "b": 14.692, "c": 6.135}, "sites": [["Ag", "4a", 0, 0.1738, 0], ["Ga", "4a", 0, 0.0326, 0.3037], ["Ga", "4a", 0, 0.2379, 0.3934], ["Ga", "8b", 0.1765, 0.4786, 0.8391], ["Ga", "8b", 0.203, 0.2934, 0.7883], ["Al", "4a", 0, 0.3984, 0.5362], ["Al", "8b", 0.1673, 0.1165, 0.6517]], "relaxed_in": "r²SCAN", "before_relaxation": {"source": "a calculated one from the Alexandria database", "space_group": "Cmc2_1", "cell": {"a": 8.33, "b": 15.018, "c": 6.17}, "sites": [["Ag", "4a", 0, 0.1611, 0], ["Ga", "4a", 0, 0.0262, 0.3139], ["Ga", "4a", 0, 0.2362, 0.3811], ["Ga", "8b", 0.1744, 0.4766, 0.8272], ["Ga", "8b", 0.1882, 0.2915, 0.7925], ["Al", "4a", 0, 0.3968, 0.5126], ["Al", "8b", 0.1778, 0.1184, 0.6484]]}}, "values": {"formation_energy_eV_per_atom": 0.112, "energy_above_hull_meV_per_atom": 120, "cohesive_energy_eV_per_atom": 2.96, "band_gap_eV": 0.0, "states_at_fermi_level_per_eV_per_atom": 0.28, "unenhanced_sommerfeld_coefficient_mJ_per_K2_per_mol_of_atoms": 0.66, "density_g_per_cm3": 5.36, "volume_Å3_per_atom": 18.83, "magnetic_order": "none", "dimensions_of_bonding": 3, "is_polar": true, "nearest_neighbours_Å": {"Ga–Al": 2.52, "Ag–Ga": 2.59, "Ga–Ga": 2.6}, "neighbours": {"Ag": "7 Ga at 2.59 to 3.26 Å and 2 Al at 2.69 Å", "Ga1": "5 Ga (2 at 2.72, 1 at 3.07 and 2 at 3.21 Å), 4 Al (2 at 2.76 and 2 at 2.83 Å) and 2 Ag at 2.79 and 3.26 Å", "Ga2": "3 Al (1 at 2.52 and 2 at 2.76 Å), 1 Ag at 2.59 Å and 5 Ga (2 at 2.60 and 3 at 3.07 Å)", "Ga3": "4 Al at 2.63 to 2.71 Å and 5 Ga at 2.72 to 3.13 Å", "Ga4": "3 Ga (1 at 2.60, 1 at 2.75 and 1 at 3.07 Å), 3 Al (1 at 2.75, 1 at 2.77 and 1 at 2.81 Å) and 2 Ag at 2.77 and 3.09 Å", "Al1": "7 Ga at 2.52 to 2.77 Å", "Al2": "7 Ga at 2.67 to 2.83 Å, 1 Ag at 2.69 Å and 1 Al at 2.80 Å"}, "lowest_mixture_of_other_formulas": [{"formula": "Ga", "share_of_atoms": 0.6}, {"formula": "AgAl", "space_group": "Pmmn", "share_of_atoms": 0.2, "formation_energy_eV_per_atom": -0.043, "structure_is_from": "Alexandria"}, {"formula": "Al", "share_of_atoms": 0.2}], "energy_above_that_mixture_meV_per_atom": 120}, "notes_on_the_results": {"notes": ["DFT reaches this structure both by itself and after a learned potential has taken the relaxation's first steps. No distortion of lower symmetry was looked for, except any that an order of spins or orbitals brings, so the crystal may be unstable against one.", "No moments survive from a start with parallel spins.", "Its electrons could fill whole bands, but these overlap the next by at least 1.15 eV."]}, "run_times": {"relaxation_and_ground_state": ["The learned potential PET-MAD, first guess at the structure, which DFT may not use (20 atoms): 15 s on 4 vCPUs (Intel Xeon).", "r²SCAN single point, 3 runs (20 atoms): from 30 s (90 k-points, light settings) to 32 s (24 k-points, spin-polarised) on 4 vCPUs (Intel Xeon), summing to 94 s.", "r²SCAN single point, 2 runs (20 atoms): 17 s (90 k-points, spin-polarised, light settings) and 22 s (252 k-points) on 16 vCPUs.", "r²SCAN relaxation, 4 runs (20 atoms): from 15 s (48 k-points, 5 steps) to 57 s (252 k-points, 6 steps) on 16 vCPUs (Intel Xeon), summing to 2.3 min.", "r²SCAN single point with band energies (20 atoms, 120 k-points, bands at 121 k-points): 56 s on 16 vCPUs (Intel Xeon).", "Together these used 69 vCPU-minutes."]}}